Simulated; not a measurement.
{"series": "The ions of ZrCp(NH2)ₙ, in the gas", "what_changes": "the number of NH2 ligands, n", "about": "These values are gathered from the members' own records, and the series may have further members that aren't given here. A pair of members is compared in the methods that have both. The methods disagree on it if two put it in opposite orders, each by more than any stated margin, and it's otherwise too close to tell if one is within that margin. Signs are counted likewise. A percentage is null where the mean size is within the margin. Agreement between methods doesn't show that they're right.", "quantities": [{"quantity": "the vertical ionisation energy, in eV", "methods_and_checks": ["Single points in PySCF, in a triple-zeta basis with diffuse functions (quadruple zeta for CCSD(T)), on ωB97X-D3(BJ) structures, with a shared spin–orbit shift and, unless the value is vertical, zero-point energy. A member may never have been made. The check that follows covers only the members that are marked as within it. On 24 measured vertical ionisation energies of transition metals' compounds (d⁰ and d¹⁰ halides and oxides, metallocenes and two carbonyls), ωB97M-V is off by a mean of 0.22 eV (2.3%), which passes the limit of 5% that was set beforehand, as do its trends."], "members": [{"member": "ZrCp", "note": "The doublet of ZrCp lies too close to its quartet to be sure of its spin.", "ωB97M-V": 5.34, "PBE0-D3(BJ)": 5.48, "r²SCAN-D4": 5.49, "B2GP-PLYP-D3(BJ)": 5.32, "CCSD(T)": 5.43}, {"member": "ZrCp(NH2)", "ωB97M-V": 5.63, "PBE0-D3(BJ)": 5.76, "r²SCAN-D4": 5.87, "B2GP-PLYP-D3(BJ)": 5.74, "CCSD(T)": 5.83}, {"member": "ZrCp(NH2)2", "ωB97M-V": 5.64, "PBE0-D3(BJ)": 5.65, "r²SCAN-D4": 5.66, "B2GP-PLYP-D3(BJ)": 5.6, "CCSD(T)": 5.68}, {"member": "ZrCp(NH2)3", "ωB97M-V": 8.58, "PBE0-D3(BJ)": 8.17, "r²SCAN-D4": 7.94, "B2GP-PLYP-D3(BJ)": 8.53}], "agreement": {"margin": 0.05, "all methods": {"on_each_member's_sign": {"agree": 4, "disagree": 0}, "on_each_pair's_order": {"agree": 5, "disagree": 0, "too_close_to_tell": 1}}, "PBE0-D3(BJ) against ωB97M-V": {"on_each_member's_sign": {"agree": 4, "disagree": 0}, "on_each_pair's_order": {"agree": 5, "disagree": 0, "too_close_to_tell": 1}, "mean_difference": -0.0325, "mean_absolute_difference_as_percent_of_the_mean_size": 2.7, "mean_absolute_difference_in_changes_between_members_as_percent_of_their_mean_size": 18.2}, "r²SCAN-D4 against ωB97M-V": {"on_each_member's_sign": {"agree": 4, "disagree": 0}, "on_each_pair's_order": {"agree": 5, "disagree": 0, "too_close_to_tell": 1}, "mean_difference": -0.0575, "mean_absolute_difference_as_percent_of_the_mean_size": 4.2, "mean_absolute_difference_in_changes_between_members_as_percent_of_their_mean_size": 28.5}, "B2GP-PLYP-D3(BJ) against ωB97M-V": {"on_each_member's_sign": {"agree": 4, "disagree": 0}, "on_each_pair's_order": {"agree": 5, "disagree": 0, "too_close_to_tell": 1}, "mean_difference": 0.0, "mean_absolute_difference_as_percent_of_the_mean_size": 0.9, "mean_absolute_difference_in_changes_between_members_as_percent_of_their_mean_size": 5.1}, "CCSD(T) against ωB97M-V": {"on_each_member's_sign": {"agree": 3, "disagree": 0}, "on_each_pair's_order": {"agree": 2, "disagree": 0, "too_close_to_tell": 1}, "mean_difference": 0.11, "mean_absolute_difference_as_percent_of_the_mean_size": 2.0, "mean_absolute_difference_in_changes_between_members_as_percent_of_their_mean_size": 53.3}}}, {"quantity": "the adiabatic ionisation energy, in eV", "methods_and_checks": ["Single points in PySCF, in a triple-zeta basis with diffuse functions (quadruple zeta for CCSD(T)), on ωB97X-D3(BJ) structures, with a shared spin–orbit shift and, unless the value is vertical, zero-point energy. A member may never have been made. Each ion has the lowest form that any start reached. Other isomers weren't searched for, and may lie lower. The check that follows covers only the members that are marked as within it. On 23 measured adiabatic ionisation energies of transition metals' compounds (small oxides, carbonyls, Cp compounds and three monofluorides), ωB97M-V is off by a mean of 0.22 eV (2.9%), which passes the limit of 5% that was set beforehand, as do its trends."], "members": [{"member": "ZrCp", "note": "The doublet of ZrCp lies too close to its quartet to be sure of its spin.", "ωB97M-V": 5.34, "PBE0-D3(BJ)": 5.48, "r²SCAN-D4": 5.5, "B2GP-PLYP-D3(BJ)": 5.32, "CCSD(T)": 5.44}, {"member": "ZrCp(NH2)", "ωB97M-V": 5.61, "PBE0-D3(BJ)": 5.71, "r²SCAN-D4": 5.82, "B2GP-PLYP-D3(BJ)": 5.72, "CCSD(T)": 5.8}, {"member": "ZrCp(NH2)2", "ωB97M-V": 5.6, "PBE0-D3(BJ)": 5.57, "r²SCAN-D4": 5.6, "B2GP-PLYP-D3(BJ)": 5.56, "CCSD(T)": 5.64}, {"member": "ZrCp(NH2)3", "ωB97M-V": 7.82, "PBE0-D3(BJ)": 7.56, "r²SCAN-D4": 7.47, "B2GP-PLYP-D3(BJ)": 7.76}], "agreement": {"margin": 0.05, "all methods": {"on_each_member's_sign": {"agree": 4, "disagree": 0}, "on_each_pair's_order": {"agree": 5, "disagree": 0, "too_close_to_tell": 1}}, "PBE0-D3(BJ) against ωB97M-V": {"on_each_member's_sign": {"agree": 4, "disagree": 0}, "on_each_pair's_order": {"agree": 5, "disagree": 0, "too_close_to_tell": 1}, "mean_difference": -0.0125, "mean_absolute_difference_as_percent_of_the_mean_size": 2.2, "mean_absolute_difference_in_changes_between_members_as_percent_of_their_mean_size": 17.9}, "r²SCAN-D4 against ωB97M-V": {"on_each_member's_sign": {"agree": 4, "disagree": 0}, "on_each_pair's_order": {"agree": 5, "disagree": 0, "too_close_to_tell": 1}, "mean_difference": 0.005, "mean_absolute_difference_as_percent_of_the_mean_size": 3.0, "mean_absolute_difference_in_changes_between_members_as_percent_of_their_mean_size": 24.7}, "B2GP-PLYP-D3(BJ) against ωB97M-V": {"on_each_member's_sign": {"agree": 4, "disagree": 0}, "on_each_pair's_order": {"agree": 5, "disagree": 0, "too_close_to_tell": 1}, "mean_difference": -0.0025, "mean_absolute_difference_as_percent_of_the_mean_size": 0.9, "mean_absolute_difference_in_changes_between_members_as_percent_of_their_mean_size": 7.1}, "CCSD(T) against ωB97M-V": {"on_each_member's_sign": {"agree": 3, "disagree": 0}, "on_each_pair's_order": {"agree": 2, "disagree": 0, "too_close_to_tell": 1}, "mean_difference": 0.11, "mean_absolute_difference_as_percent_of_the_mean_size": 2.0, "mean_absolute_difference_in_changes_between_members_as_percent_of_their_mean_size": 55.6}}}, {"quantity": "the adiabatic electron affinity, in eV", "methods_and_checks": ["Single points in PySCF, in a triple-zeta basis with diffuse functions (quadruple zeta for CCSD(T)), on ωB97X-D3(BJ) structures, with a shared spin–orbit shift and, unless the value is vertical, zero-point energy. A member may never have been made. Each ion has the lowest form that any start reached. Other isomers weren't searched for, and may lie lower. The check that follows covers only the members that are marked as within it. On 36 measured adiabatic electron affinities of transition metals' compounds (mostly oxides and carbonyls, with only two halides), ωB97M-V is off by a mean of 0.20 eV (9.8%), which passes the limit of 12% that was set beforehand, as do its trends."], "members": [{"member": "ZrCp", "note": "The doublet of ZrCp lies too close to its quartet to be sure of its spin. In ωB97M-V, ZrCp⁻ is a mixture of spins (⟨S²⟩ is 2.20, against 2.00 for a pure triplet), and no energy is corrected for that.", "ωB97M-V": 0.64, "PBE0-D3(BJ)": 0.61, "r²SCAN-D4": 0.65, "B2GP-PLYP-D3(BJ)": 0.67, "CCSD(T)": 0.88}, {"member": "ZrCp(NH2)", "note": "The methods disagree on the spin of ZrCp(NH2)⁻: the quartet is lower in PBE0-D3(BJ) and r²SCAN-D4, by up to 0.07 eV. The relaxed ZrCp(NH2)⁻ is taken as the doublet in every method. In the reference determinant of CCSD(T), ZrCp(NH2)⁻ is a mixture of spins (⟨S²⟩ is 0.99, against 0.75 for a pure doublet), which makes CCSD(T) and B2GP-PLYP-D3(BJ) less sure.", "ωB97M-V": 0.39, "PBE0-D3(BJ)": 0.28, "r²SCAN-D4": 0.35, "B2GP-PLYP-D3(BJ)": 0.22, "CCSD(T)": 0.5}, {"member": "ZrCp(NH2)2", "note": "The lowest form found of ZrCp(NH2)2⁻ doesn't hold its electron in ωB97M-V."}, {"member": "ZrCp(NH2)3", "note": "In ωB97M-V the anion lies above the neutral and a free electron, so it's at best metastable. ZrCp(NH2)3⁻ holds its electron so weakly that more diffuse functions might bind it markedly more.", "ωB97M-V": -0.42, "PBE0-D3(BJ)": -0.39, "r²SCAN-D4": -0.31, "B2GP-PLYP-D3(BJ)": -0.47}], "agreement": {"margin": 0.05, "all methods": {"on_each_member's_sign": {"agree": 3, "disagree": 0}, "on_each_pair's_order": {"agree": 3, "disagree": 0}}, "PBE0-D3(BJ) against ωB97M-V": {"on_each_member's_sign": {"agree": 3, "disagree": 0}, "on_each_pair's_order": {"agree": 3, "disagree": 0}, "mean_difference": -0.0367, "mean_absolute_difference_as_percent_of_the_mean_size": 11.7, "mean_absolute_difference_in_changes_between_members_as_percent_of_their_mean_size": 13.2}, "r²SCAN-D4 against ωB97M-V": {"on_each_member's_sign": {"agree": 3, "disagree": 0}, "on_each_pair's_order": {"agree": 3, "disagree": 0}, "mean_difference": 0.0267, "mean_absolute_difference_as_percent_of_the_mean_size": 11.0, "mean_absolute_difference_in_changes_between_members_as_percent_of_their_mean_size": 14.2}, "B2GP-PLYP-D3(BJ) against ωB97M-V": {"on_each_member's_sign": {"agree": 3, "disagree": 0}, "on_each_pair's_order": {"agree": 3, "disagree": 0}, "mean_difference": -0.0633, "mean_absolute_difference_as_percent_of_the_mean_size": 17.2, "mean_absolute_difference_in_changes_between_members_as_percent_of_their_mean_size": 18.9}, "CCSD(T) against ωB97M-V": {"on_each_member's_sign": {"agree": 2, "disagree": 0}, "on_each_pair's_order": {"agree": 1, "disagree": 0}, "mean_difference": 0.175, "mean_absolute_difference_as_percent_of_the_mean_size": 34.0, "mean_absolute_difference_in_changes_between_members_as_percent_of_their_mean_size": 52.0}}}, {"quantity": "the peak of the total cross section for ionisation by electrons, in Å²", "methods_and_checks": ["The binary-encounter-Bethe (BEB) model, on PySCF's Hartree–Fock orbitals with its threshold moved to DFT's ionisation energy, or on G₀W₀'s levels from ωB97X-D3(BJ). Both have core potentials beyond Ne. On 1 measured peak cross section of a transition metal's compound, BEB on Hartree–Fock's levels is off by 0.30 Å² (2.0%), but that is too few to judge."], "members": [{"member": "ZrCp", "note": "The doublet of ZrCp lies too close to its quartet to be sure of its spin.", "BEB on Hartree–Fock's levels": 18.8, "BEB on G₀W₀'s levels": 20.4}, {"member": "ZrCp(NH2)", "BEB on Hartree–Fock's levels": 19.1, "BEB on G₀W₀'s levels": 21.9}, {"member": "ZrCp(NH2)2", "BEB on Hartree–Fock's levels": 21.1, "BEB on G₀W₀'s levels": 24.1}, {"member": "ZrCp(NH2)3", "BEB on Hartree–Fock's levels": 22.7, "BEB on G₀W₀'s levels": 26.4}], "agreement": {"BEB on G₀W₀'s levels against BEB on Hartree–Fock's levels": {"on_each_member's_sign": {"agree": 4, "disagree": 0}, "on_each_pair's_order": {"agree": 6, "disagree": 0}, "mean_difference": 2.77, "mean_absolute_difference_as_percent_of_the_mean_size": 13.6, "mean_absolute_difference_in_changes_between_members_as_percent_of_their_mean_size": 47.4}}}, {"quantity": "the mean static electronic polarisability, in Å³", "methods_and_checks": ["ωB97M-V without its VV10 term, in PySCF, with all electrons in x2c-TZVPPall and diffuse functions. The polarisability is the electronic part alone, from the dipole in small static fields. The check that follows covers only the members that are marked as within it. On 16 measured polarisabilities (of hydrides, halides, three metallocenes and OsO4), ωB97M-V is off by a mean of 0.31 Å³ (3.6%), which passes the limit of 6% that was set beforehand, as do its trends."], "members": [{"member": "ZrCp", "note": "The doublet of ZrCp lies too close to its quartet to be sure of its spin.", "ωB97M-V": 30.4}, {"member": "ZrCp(NH2)", "ωB97M-V": 19.2}, {"member": "ZrCp(NH2)2", "ωB97M-V": 17.4}, {"member": "ZrCp(NH2)3", "ωB97M-V": 18.1}]}]}